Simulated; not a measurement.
{"formula": "HfZrCo2Sb2", "space_group": "Pm", "property": "band gap under pressure", "method": {"name": "r²SCAN, from cells of slightly less and more volume with the shape and atoms relaxed, at 0 K", "program": "dft", "known_error": "In our tests of r²SCAN on nine mostly stiff crystals without moments, the gap's dE/d ln V was on average 1.0 eV from the measured one and its dE/dP 7 meV per GPa, though a soft crystal's error per GPa can be many times that."}, "notes": ["The slopes leave out spin–orbit coupling, which can change them.", "The remaining notes are on the crystal's structure and ground state.", "The gap in r²SCAN is typically 20 to 30% too narrow, by our tests."], "caution": "Some of these results are doubtful; see the notes after them.", "structure": {"cell": {"a": 8.552, "b": 4.275, "c": 12.828, "beta": 109.47}, "sites": [["Hf", "1a", 0, 0, 0], ["Hf", "1a", 0.25, 0, 0.4999], ["Hf", "1a", 0.5, 0, 0.9996], ["Hf", "1b", 0.125, 0.5, 0.7499], ["Zr", "1a", 0.7501, 0, 0.5], ["Zr", "1b", 0.3749, 0.5, 0.2497], ["Zr", "1b", 0.6252, 0.5, 0.75], ["Zr", "1b", 0.8751, 0.5, 0.2501], ["Co", "1a", 0.1876, 0, 0.8749], ["Co", "1a", 0.4367, 0, 0.3751], ["Co", "1a", 0.6878, 0, 0.8756], ["Co", "1a", 0.9387, 0, 0.3754], ["Co", "1b", 0.0622, 0.5, 0.124], ["Co", "1b", 0.3116, 0.5, 0.6249], ["Co", "1b", 0.5618, 0.5, 0.1238], ["Co", "1b", 0.8138, 0.5, 0.6256], ["Sb", "1a", 0.1249, 0, 0.2497], ["Sb", "1a", 0.3737, 0, 0.7499], ["Sb", "1a", 0.6246, 0, 0.2491], ["Sb", "1a", 0.8769, 0, 0.7509], ["Sb", "1b", 0.0017, 0.5, 0.5007], ["Sb", "1b", 0.2496, 0.5, 0.999], ["Sb", "1b", 0.4987, 0.5, 0.5001], ["Sb", "1b", 0.75, 0.5, 0.9999]], "relaxed_in": "r²SCAN", "starting_structure": "a calculated one from the Open Quantum Materials Database"}, "values": {"gap_slope_with_pressure_meV_per_GPa": 5.0, "gap_slope_with_log_volume_eV": -0.74, "least_direct_gap_slope_with_log_volume_eV": -0.88, "hydrostatic_bulk_modulus_GPa": 149}, "ground_state": {"method": "r²SCAN", "program": "dft", "energy_above_hull_meV_per_atom": 0, "band_gap_eV": 1.24, "band_gap_with_spin_orbit_eV": 1.24, "magnetic_order": "none"}, "notes_on_the_results": {"notes": ["With 2% less and more volume (steps of 0.02 in ln V), and the shape and atoms relaxed, the pressure changes by +3.12 and −2.85 GPa, which is a bulk modulus of 149 GPa. Each 1% of volume changes a by 0.33%, b by 0.33% and c by 0.34%, and the angles too.", "The r²SCAN gap changes by +15 meV when squeezed and by −15 meV when stretched, so dE/d ln V is −0.74 eV and dE/dP is 5.0 meV per GPa.", "The least direct gap changes by +17 meV when squeezed and by −18 meV when stretched, so its dE/d ln V is −0.88 eV and its dE/dP is 5.9 meV per GPa.", "A slope of under 1 eV in the volume is within the method's error, so even its sign is unsure."]}, "run_times": {"this_property": ["r²SCAN relaxation in a fixed cell, 7 runs (24 atoms, 100 k-points): from 50 s (1 step) to 1.7 min (4 steps) on 16 vCPUs, summing to 9.0 min.", "r²SCAN single point with band energies, 3 runs (24 atoms, 24 k-points, bands at 30 k-points): 27 to 34 s each on 16 vCPUs (Intel Xeon), summing to 89 s.", "Together these used 2.8 vCPU-hours."]}}